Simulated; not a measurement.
{"material": "Pnma Ru₄Si₃(001) on I4/mmm In(001)", "family": "joints between two conductors", "design": {"substrate": "In", "film": "Ru4Si3", "fit": 1}, "method": "One abrupt interface between two stoichiometric slabs in vacuum, at 0 K, with the film strained to the substrate. Indices are on the axes of each space group's standard setting. Each crystal was relaxed beforehand in r²SCAN+rVV10 in VASP. The learned potential PET-MAD ranked its faces and endings, and with D3 chose the arrangement, and but for magnetic metals and some other magnets set the film's thinning and inner displacements and each slab's far face, which DFT holds as they are. r²SCAN+rVV10 in our DFT code (PAW, 480 eV, dipole correction) relaxed up to 6 Å on each side of the interface, and the same atoms of each slab alone, for up to three pairs of endings. The values are those of the pair with the highest work of separation less the cost of its two cuts, which is the potential's less what the bare slabs gain in DFT.", "check_against_measurements": {"summary": "The works were compared with published values for 30 pairs. The 6 pairs of solid elements, whose values rest on estimated surface energies, were 0.27 J/m² off (root mean square), but the 24 of a metal on a carbide, nitride or boride, mostly measured as liquid drops and then raised by 28% (the median by which the solid metals' calculated surface energies exceed their liquids' measured surface tensions), were 1.3 J/m² too high on average, and their differences hardly beat predicting none (1.15 against 1.26 J/m²). The work functions of 41 faces, nearly all of elements, were 0.31 eV off, and 0.11 eV too low on average. Works between other compounds, and the distance, are unchecked. About a fifth of the library was added after this comparison: most of its magnets, ordered alloys and semimetals, every crystal of over 24 atoms, and those with Pr, Nd or a noble gas.", "properties": {"work of separation": {"bar": "missed, with an error in a change of 1.18 J/m², against a bar of 0.45 and 1.44 for predicting no change", "least_change_taken_as_resolved": "1.45 J/m²"}, "contact potential": {"bar": "missed, with an error in a change of 0.41 eV, against a bar of 0.30 and 0.82 for predicting no change", "least_change_taken_as_resolved": "0.45 eV"}}}, "warnings": ["Only those faces of Ru₄Si₃ that have small cells were tried, so it may have one of lower energy.", "Nothing tests how far the two crystals would react in time, or whether this interface could be grown. Other faces, endings or oxygen contents can give very different values."], "caution": "Some of these results are doubtful; see the notes after them.", "substrate": {"formula": "In", "space_group": "I4/mmm", "face": "(001)", "cells_in_the_ending": 1, "outer_planes_before_relaxing": "In, In at 2.4 Å", "bare_work_function_eV": 4.08}, "film": {"formula": "Ru4Si3", "space_group": "Pnma", "face": "(001)", "cells_in_the_ending": 1, "outer_planes_before_relaxing": "RuSi, Ru at 1.0 Å, Si at 1.5 Å, Ru at 2.3 Å", "on_the_relaxed_bare_face": "each element's outermost atom lies at a depth of 0.0 Å for Si and 0.1 Å for Ru", "note": "The lattice lengths are the unstrained crystal's, and the bare levels the strained film's.", "bare_work_function_eV": 4.59}, "fit": "4 cells of Ru₄Si₃(001) on 8 of In(001), with [110] along [100], in 87.5 Å² and 152 atoms; the film is strained by +4.4% and +1.1% in the plane and −2.5% along its normal", "values": {"work_of_separation_J_per_m2": 2.38, "shortest_distance_across_A": 2.7, "contact_potential_eV": 0.5}, "standard_errors": {}, "definitions": {"work_of_separation_J_per_m2": "The energy to part the interface into two relaxed slabs, with the film still strained.", "shortest_distance_across_A": "The shortest distance between an atom of the substrate and one of the film.", "contact_potential_eV": "The film's work function less the substrate's, on the bare faces that join."}, "search": ["the learned potential PET-MAD, with D3's dispersion, relaxed 30 placings of 3 pairs of endings, and has a work of separation of 2.54 J/m² for this one", "Ru₄Si₃ ends, before relaxing and in one cell of its face, in RuSi, Ru at 1.0 Å, Si at 1.5 Å, Ru at 2.3 Å"], "other_endings": ["in the same DFT with Ru₄Si₃ ending in RuSi, RuSi at 1.1 Å, RuSi at 2.4 Å, which ranks 0.13 J/m² behind: contact potential +0.56 eV and work of separation 2.24 J/m², with a bare work function of 4.64 eV for Ru₄Si₃ and Ru–In nearest across (its joined cell's furthest atom, of In, moved 1.78 Å; less sure, for a rearranged joined cell and a slab that may have changed form)", "in the same DFT with Ru₄Si₃ ending in RuSi, RuSi at 1.3 Å, RuSi at 2.4 Å, which ranks 0.17 J/m² behind: contact potential +0.59 eV and work of separation 2.15 J/m², with a bare work function of 4.67 eV for Ru₄Si₃ and Ru–In nearest across (its joined cell's furthest atom, of In, moved 1.87 Å; less sure, for a rearranged joined cell and a slab that may have changed form)"], "bonding": "shortest distance across 2.70 Å (Ru–In, the film's atom first); contacts within 1.17 times their covalent radii and 0.7 Å of both atoms' shortest: Ru–In 18.3 per nm² at 2.70–2.83 Å, Si–In 4.6 per nm² at 2.80–2.83 Å", "structure": {"cell_A": [[-6.614, 0.0, 0.0], [-3.307, -13.228, 0.0], [0.0, 0.0, 40.32]], "symbols": "In In In In In In In In In In In In In In In In In In In In In In In In In In In In In In In In In In In In In In In In Si Ru Ru Si Si Ru Ru Si Ru Ru Si Ru Ru Si Si Ru Ru Si Si Ru Ru Si Ru Ru Si Ru Ru Si Si Ru Ru Si Si Ru Ru Si Ru Ru Si Ru Ru Si Si Ru Ru Si Si Ru Ru Si Ru Ru Si Ru Ru Si Si Ru Ru Si Si Ru Ru Si Ru Ru Si Ru Ru Si Si Ru Ru Si Si Ru Ru Si Ru Ru Si Ru Ru Si Si Ru Ru Si Si Ru Ru Si Ru Ru Si Ru Ru Si Si Ru Ru Si Si Ru Ru Si Ru Ru Si Ru Ru Si", "substrate_atoms": 40, "positions_from_the_learned_potential_A": [[-6.61, -9.92, 6.76], [-4.96, -8.27, 9.11], [-6.61, -9.92, 11.47], [-5.4, -8.29, 13.74], [-5.98, -10.2, 16.02], [-6.61, -6.62, 6.76], [-4.96, -4.97, 9.11], [-6.61, -6.61, 11.47], [-3.71, -5.76, 14.24], [-5.27, -7.17, 16.64], [-6.61, -3.31, 6.76], [-4.96, -1.66, 9.11], [-6.61, -3.31, 11.47], [-5.11, -1.76, 13.67], [-1.37, -3.99, 16.72], [-3.31, -9.92, 6.76], [-8.27, -8.27, 9.11], [-3.31, -9.92, 11.47], [-8.55, -9.33, 14.13], [-2.94, -10.57, 16.72], [-3.31, -6.62, 6.76], [-1.65, -4.97, 9.11], [-3.31, -6.61, 11.47], [-6.77, -4.91, 14.11], [-8.33, -7.07, 15.94], [-3.31, -3.31, 6.76], [-1.65, -1.66, 9.11], [-3.31, -3.31, 11.47], [-1.87, -2.08, 14.08], [-4.47, -3.51, 15.98], [-3.31, -0.0, 6.76], [-4.96, -11.58, 9.11], [-6.61, -13.23, 11.47], [-4.24, -11.64, 13.85], [-3.68, -0.55, 16.65], [-6.61, -0.0, 6.76], [-8.27, -11.58, 9.11], [-3.31, -13.23, 11.47], [-7.33, -12.14, 14.17], [-0.21, -0.4, 15.98], [-2.92, -10.5, 33.56], [-7.37, -8.82, 33.56], [-7.65, -11.68, 32.52], [-5.45, -9.93, 32.65], [-8.06, -9.33, 31.4], [-3.59, -11.07, 31.3], [-6.21, -10.51, 30.36], [-8.38, -12.26, 30.14], [-8.77, -9.91, 29.23], [-6.71, -8.26, 28.74], [-6.35, -10.62, 27.91], [-8.27, -12.16, 27.6], [-8.11, -9.4, 26.58], [-3.51, -10.99, 26.57], [-7.52, -11.6, 25.37], [-5.52, -9.97, 25.37], [-2.87, -10.5, 24.28], [-7.48, -8.88, 24.28], [-4.89, -9.5, 23.11], [-6.88, -11.09, 23.08], [-6.78, -8.36, 22.09], [-8.68, -9.86, 21.79], [-8.25, -12.34, 20.94], [-6.29, -10.55, 20.45], [-6.48, -8.1, 19.69], [-9.01, -10.14, 19.44], [-4.91, -9.38, 18.33], [-7.11, -11.15, 18.4], [-3.75, -0.58, 33.56], [-4.89, -12.12, 33.56], [-1.87, -1.76, 32.52], [-6.28, -0.01, 32.65], [-5.58, -12.63, 31.4], [-4.42, -1.15, 31.3], [-0.43, -0.58, 30.36], [-2.6, -2.34, 30.14], [-6.29, -13.22, 29.23], [-4.23, -11.57, 28.74], [-0.56, -0.7, 27.91], [-2.48, -2.24, 27.6], [-5.63, -12.71, 26.58], [-4.34, -1.07, 26.57], [-1.74, -1.68, 25.37], [-6.35, -0.05, 25.37], [-3.69, -0.58, 24.28], [-5.0, -12.18, 24.28], [-9.02, -12.82, 23.1], [-1.12, -1.13, 23.09], [-4.19, -11.58, 22.02], [-6.1, -13.1, 21.69], [-2.62, -2.21, 20.94], [-0.45, -0.72, 20.46], [-4.27, -11.62, 19.52], [-6.24, -13.21, 19.2], [-9.04, -12.82, 18.33], [-1.18, -1.42, 18.41], [-1.27, -3.89, 33.56], [-5.72, -2.2, 33.56], [-6.0, -5.07, 32.52], [-3.8, -3.32, 32.65], [-6.41, -2.71, 31.4], [-1.94, -4.46, 31.3], [-4.56, -3.89, 30.36], [-6.73, -5.65, 30.14], [-7.12, -3.3, 29.23], [-5.05, -1.65, 28.74], [-4.7, -4.01, 27.91], [-6.62, -5.54, 27.6], [-6.46, -2.79, 26.58], [-1.86, -4.37, 26.57], [-5.87, -4.98, 25.37], [-3.87, -3.36, 25.37], [-1.21, -3.88, 24.28], [-5.83, -2.26, 24.28], [-3.24, -2.88, 23.1], [-5.22, -4.48, 23.08], [-5.13, -1.75, 22.09], [-7.03, -3.25, 21.78], [-6.59, -5.73, 20.94], [-4.64, -3.93, 20.44], [-4.84, -1.48, 19.68], [-7.38, -3.55, 19.43], [-3.29, -2.78, 18.31], [-5.45, -4.53, 18.38], [-5.4, -7.2, 33.56], [-3.24, -5.51, 33.56], [-3.52, -8.37, 32.52], [-7.93, -6.63, 32.65], [-3.93, -6.02, 31.4], [-6.07, -7.76, 31.3], [-2.08, -7.2, 30.36], [-4.25, -8.95, 30.14], [-4.64, -6.61, 29.23], [-2.57, -4.95, 28.74], [-2.22, -7.32, 27.91], [-4.14, -8.85, 27.6], [-3.98, -6.1, 26.58], [-6.0, -7.68, 26.57], [-3.39, -8.29, 25.37], [-8.0, -6.67, 25.37], [-5.35, -7.19, 24.28], [-3.35, -5.57, 24.28], [-7.36, -6.2, 23.1], [-2.77, -7.74, 23.09], [-2.53, -4.96, 22.01], [-4.43, -6.48, 21.69], [-4.26, -8.82, 20.95], [-2.1, -7.32, 20.47], [-2.63, -5.03, 19.51], [-4.58, -6.59, 19.2], [-7.36, -6.24, 18.31], [-2.81, -8.0, 18.4]], "relaxed_positions_A": [[-6.61, -9.92, 6.76], [-4.96, -8.27, 9.11], [-6.61, -9.92, 11.47], [-5.27, -8.3, 13.71], [-6.0, -10.14, 15.99], [-6.61, -6.62, 6.76], [-4.96, -4.97, 9.11], [-6.61, -6.61, 11.47], [-3.65, -5.73, 14.24], [-5.25, -7.15, 16.65], [-6.61, -3.31, 6.76], [-4.96, -1.66, 9.11], [-6.61, -3.31, 11.47], [-5.09, -1.77, 13.61], [-1.38, -4.02, 16.75], [-3.31, -9.92, 6.76], [-8.27, -8.27, 9.11], [-3.31, -9.92, 11.47], [-8.46, -9.39, 14.12], [-2.99, -10.6, 16.75], [-3.31, -6.62, 6.76], [-1.65, -4.97, 9.11], [-3.31, -6.61, 11.47], [-6.79, -5.0, 14.13], [-8.28, -7.12, 15.93], [-3.31, -3.31, 6.76], [-1.65, -1.66, 9.11], [-3.31, -3.31, 11.47], [-1.86, -2.2, 14.11], [-4.47, -3.47, 15.94], [-3.31, -0.0, 6.76], [-4.96, -11.58, 9.11], [-6.61, -13.23, 11.47], [-4.12, -11.6, 13.91], [-3.67, -0.56, 16.69], [-6.61, -0.0, 6.76], [-8.27, -11.58, 9.11], [-3.31, -13.23, 11.47], [-7.23, -12.19, 14.19], [-0.09, -0.46, 15.93], [-2.93, -10.49, 33.59], [-7.38, -8.8, 33.59], [-7.65, -11.67, 32.55], [-5.45, -9.92, 32.68], [-8.06, -9.31, 31.43], [-3.59, -11.06, 31.32], [-6.22, -10.49, 30.39], [-8.39, -12.25, 30.17], [-8.77, -9.9, 29.25], [-6.71, -8.25, 28.77], [-6.35, -10.61, 27.94], [-8.27, -12.14, 27.63], [-8.11, -9.39, 26.61], [-3.52, -10.97, 26.6], [-7.53, -11.58, 25.4], [-5.52, -9.96, 25.4], [-2.87, -10.48, 24.31], [-7.48, -8.86, 24.31], [-4.87, -9.48, 23.14], [-6.89, -11.08, 23.11], [-6.77, -8.35, 22.12], [-8.67, -9.85, 21.79], [-8.24, -12.33, 20.94], [-6.28, -10.52, 20.46], [-6.45, -8.07, 19.73], [-8.98, -10.11, 19.42], [-4.91, -9.35, 18.36], [-7.1, -11.11, 18.37], [-3.75, -0.57, 33.59], [-4.9, -12.11, 33.59], [-1.87, -1.74, 32.55], [-6.28, 0.0, 32.68], [-5.58, -12.62, 31.43], [-4.42, -1.14, 31.32], [-0.43, -0.57, 30.39], [-2.6, -2.33, 30.17], [-6.29, -13.21, 29.25], [-4.23, -11.55, 28.77], [-0.56, -0.69, 27.94], [-2.49, -2.22, 27.63], [-5.63, -12.7, 26.61], [-4.34, -1.05, 26.6], [-1.74, -1.66, 25.4], [-6.35, -0.04, 25.4], [-3.69, -0.56, 24.31], [-5.0, -12.17, 24.31], [-9.0, -12.78, 23.14], [-1.12, -1.13, 23.12], [-4.19, -11.57, 22.04], [-6.08, -13.08, 21.69], [-2.61, -2.2, 20.95], [-0.43, -0.7, 20.48], [-4.25, -11.58, 19.54], [-6.2, -13.17, 19.2], [-9.05, -12.82, 18.35], [-1.13, -1.4, 18.39], [-1.27, -3.87, 33.59], [-5.72, -2.19, 33.59], [-6.0, -5.05, 32.55], [-3.8, -3.3, 32.68], [-6.41, -2.7, 31.43], [-1.94, -4.44, 31.32], [-4.56, -3.88, 30.39], [-6.73, -5.63, 30.17], [-7.12, -3.29, 29.25], [-5.05, -1.63, 28.77], [-4.7, -3.99, 27.94], [-6.62, -5.53, 27.63], [-6.46, -2.78, 26.61], [-1.86, -4.36, 26.6], [-5.87, -4.97, 25.4], [-3.87, -3.34, 25.4], [-1.21, -3.87, 24.31], [-5.83, -2.25, 24.31], [-3.21, -2.86, 23.14], [-5.23, -4.47, 23.11], [-5.12, -1.73, 22.12], [-7.02, -3.24, 21.77], [-6.59, -5.72, 20.95], [-4.63, -3.9, 20.47], [-4.8, -1.44, 19.72], [-7.34, -3.52, 19.41], [-3.28, -2.78, 18.33], [-5.42, -4.48, 18.37], [-5.41, -7.18, 33.59], [-3.24, -5.49, 33.59], [-3.52, -8.36, 32.55], [-7.93, -6.61, 32.68], [-3.93, -6.01, 31.43], [-6.07, -7.75, 31.32], [-2.08, -7.18, 30.39], [-4.25, -8.94, 30.17], [-4.64, -6.59, 29.25], [-2.57, -4.94, 28.77], [-2.22, -7.3, 27.94], [-4.14, -8.84, 27.63], [-3.98, -6.08, 26.61], [-6.0, -7.66, 26.6], [-3.39, -8.28, 25.4], [-8.01, -6.65, 25.4], [-5.35, -7.18, 24.31], [-3.35, -5.56, 24.31], [-7.34, -6.16, 23.14], [-2.77, -7.74, 23.12], [-2.54, -4.95, 22.03], [-4.42, -6.45, 21.69], [-4.25, -8.81, 20.96], [-2.09, -7.3, 20.48], [-2.6, -5.0, 19.51], [-4.55, -6.55, 19.21], [-7.33, -6.23, 18.34], [-2.77, -7.99, 18.38]], "largest_force_eV_per_A": 0.034}, "notes_on_the_results": {"warnings": ["The joined cell has rearranged, moving an atom of In in In by 1.7 Å, and another search could end elsewhere.", "The calculated cell of In differs in shape from its measured one by over 5%, so the fit and the strains may not be the real crystal's.", "In the joined cell, through much of the slab of In, some distances between neighbours have changed by about 0.5 Å beyond any strain, so it may no longer have the structure that is named."]}, "run_times": ["structure search with the learned potential PET-MAD and D3 (152 atoms): 248 s on 16 vCPUs (AMD EPYC).", "r²SCAN+rVV10 relaxation of a slab in our DFT code, 7 runs (40 to 152 atoms): 43 to 677 s each on 16 vCPUs (AMD EPYC, Intel Xeon).", "r²SCAN+rVV10 single point of a slab in our DFT code, 3 runs (152 atoms): 239 to 537 s each on 60 vCPUs (AMD EPYC, Intel Xeon).", "r²SCAN+rVV10 single point of a slab in our DFT code, 4 runs (40 to 112 atoms): 41 to 443 s each on 16 vCPUs (AMD EPYC, Intel Xeon)."]}